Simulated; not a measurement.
{"formula": "Mn2Ru3Ga", "space_group": "Cmmm", "property": "plasma frequency and Fermi velocity", "method": {"name": "r²SCAN", "program": "The DFT code and BoltzTraP2 26.3.1", "known_error": "In our tests on 28 metals, its plasma frequencies missed the measured ones by 13% in the median and were mostly too high, most of all in the magnets Fe and FeSn, at 1.7 and 2.6 times the measured."}, "notes": ["BoltzTraP2 interpolated the bands from 1472 irreducible k-points. The sums over the Fermi surface are at 300 K, without spin–orbit coupling. The plasma frequency is Drude's, unscreened. All electrons are taken to have one mean free path λ, which isn't calculated. Correlations that make electrons heavier are left out.", "These are the figures of the magnetic order that is given, and can change much with that order.", "The remaining notes are on the crystal's structure and ground state.", "r²SCAN can give a metal moments that are too large, or that the real one lacks, and can choose the wrong order.", "r²SCAN's large moments on Mn made several metals' volumes over 5% too large in our tests."], "values": {"plasma_frequency_eV": 3.45, "rms_fermi_velocity_1e5_m_per_s": 2.9, "resistivity_times_mean_free_path_1e-16_ohm_m2": 13.2, "lowest_plasma_frequency_eV": 2.65, "highest_plasma_frequency_eV": 4.21, "resistivity_times_mean_free_path_along_best_axis_1e-16_ohm_m2": 9.95, "resistivity_times_mean_free_path_along_worst_axis_1e-16_ohm_m2": 19.9}, "structure": {"cell": {"a": 4.21, "b": 12.629, "c": 3.019}, "sites": [["Mn", "4i", 0, 0.3319, 0], ["Ru", "2c", 0.5, 0, 0.5], ["Ru", "4j", 0, 0.1673, 0.5], ["Ga", "2a", 0, 0, 0]], "relaxed_in": "r²SCAN", "starting_structure": "a calculated one from the Alexandria database"}, "ground_state": {"method": "r²SCAN", "program": "dft", "energy_above_hull_meV_per_atom": 31, "magnetic_order": "antiferromagnetic"}, "notes_on_the_results": {"notes": ["The plasma frequency is 4.21 eV along c, 3.32 along a and 2.65 along b, with a root mean square of 3.45. On their own k-mesh, these sums have 0.73 states per eV and atom at the Fermi level.", "The resistivity times λ is 9.95 × 10⁻¹⁶ Ω m² along c, 13.2 along a and 19.9 along b, with a harmonic mean of 13.2."]}, "run_times": {"this_property": ["r²SCAN single point with band energies, 10 runs (12 atoms, 540 k-points, spin-polarised): from 17 s (bands at 98 k-points) to 41 s (bands at 320 k-points) on 16 vCPUs (AMD EPYC), summing to 5.3 min.", "BoltzTraP2, band interpolation and Boltzmann transport, 4 runs (12 atoms): from 7 s (20 bands, 98 irreducible k-points) to 19 s (22 bands, 1,472 irreducible k-points) on 4 vCPUs (AMD EPYC), summing to 44 s.", "Together these used 87 vCPU-minutes."]}}